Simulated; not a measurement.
{"formula": "Ca4Zn3Al", "space_group": "R-3m", "property": "orbital make-up of the electronic states", "method": {"name": "r²SCAN, with Löwdin's projections of the states", "program": "our DFT code", "known_error": "In our tests on 61 crystals, our DFT code and VASP agreed within 0.05 eV on a centre and 1 point on a share nine times in ten, but another choice of orbitals often changes a share by 10 to 60% of itself, and typically moves a centre by 0.1 eV, or by 0.3 for an early metal's d and 0.7 for a metal's p."}, "notes": ["Our DFT code projects the states on free atoms' orbitals, made orthogonal by Löwdin's method, and our own script averages over energy, so counts and shares are approximate.", "A shell's centre is the mean energy of the middle 80% of its filled states, over all its element's atoms, and its marks are the means around their 10% and 90% points. Its count includes its share of the bonds, so a formally empty shell has one too.", "In our tests against measurement (in arXiv:1505.05245 and arXiv:2007.11150), r²SCAN put the d states of Zn and Cd 1.6 to 3.2 eV too high.", "Energies are from the Fermi level, and states are counted down to −17 eV. A shell may have gaps between its marks, so its centre is a mean and needn't be a level. Weight in a distant band can pull a mark far out, and the centre too.", "Densities of states are of both spins, and are converged to about 5%, except beside narrow peaks and in dips. Those at the Fermi level are averaged over about 0.1 eV, so beside a steep edge they take in its tail.", "The rest of the states lies in shells that aren't named, such as most elements' outer s, or in no orbital, as between the atoms. Most metals' empty p shells aren't projected on, so their neighbours' counts and shares take in part of that weight.", "The empty d shell of Ca is projected on for the shares, and not for the counts.", "The d shell of Ca is wide enough to take in part of the neighbours' states, so its weight at the Fermi level can be too high."], "structure": {"cell": {"a": 5.191, "c": 25.505}, "sites": [["Ca", "6c", 0, 0, 0.1234], ["Ca", "6c", 0, 0, 0.3737], ["Zn", "3a", 0, 0, 0], ["Zn", "6c", 0, 0, 0.2478], ["Al", "3b", 0, 0, 0.5]], "relaxed_in": "r²SCAN", "starting_structure": "a calculated one from the Alexandria database"}, "values": {"filled_shells": {"Zn 3d": {"electrons_per_atom": 10.0, "centre_eV": -7.18, "lower_mark_eV": -7.3, "upper_mark_eV": -7.1}, "Al 3p": {"electrons_per_atom": 3.4, "centre_eV": -1.26, "lower_mark_eV": -3.6, "upper_mark_eV": -0.4}}, "states_at_the_fermi_level_per_eV_per_atom": 0.65, "mean_states_per_eV_per_atom_in_ranges_from_the_fermi_level": {"−1.5 to 0 eV": 0.6, "−0.3 to 0 eV": 0.63, "0 to 0.3 eV": 0.56, "0 to 1.5 eV": 0.46}, "shares_at_the_fermi_level_percent": {"Ca 3d": 48, "Al 3p": 12, "the rest": 39}, "states_at_the_fermi_level_per_eV_per_atom_of_its_element": {"Ca 3d": 0.62, "Zn 3d": 0.006, "Al 3p": 0.64}}, "ground_state": {"method": "r²SCAN", "program": "our DFT code", "energy_above_hull_meV_per_atom": 44, "magnetic_order": "none"}, "notes_on_the_results": {"notes": ["Within 1.5 eV of the Fermi level the density of states, per eV and atom and averaged over about 0.1 eV, is highest (0.99) at −0.85 eV. It stays above half of that from −1.13 to +0.42 eV. Within 1.5 eV of the Fermi level it is lowest (0.31) at the lower end of that range."]}, "run_times": {"this_property": ["Our DFT code, r²SCAN single point with density of states, 2 runs (8 atoms, 8×8×8 k-mesh, 15×15×15 k-mesh for the density of states): 23 s each on 16 vCPUs (AMD EPYC).", "Of these, the runs added for the analysis of the shells (methods run: r²SCAN) used 6.1 vCPU-minutes.", "Of these, the runs added for the analysis of the Fermi level (methods run: r²SCAN) used 6.1 vCPU-minutes.", "A calculation may also rest on runs that weren't added for it."]}}